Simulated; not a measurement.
{"material": "amorphous SiO₂/largely crystalline HfO₂ with an oxide layer of 75% Mg and 25% B", "family": "dipole layers between amorphous silica and largely crystalline hafnia", "design": {"dopant": "Mg", "codopant": "B", "share": 25}, "added_cations_1e14_per_cm2": {"B": 1.81, "Mg": 5.44}, "method": "Learned potentials made this structure. NEP89 quenched the two films, and PET-MAD relaxed them, and then, with every mass set to 25 u, melted the middle of the stack at 5000 K, held it at 3200 K for 4.5 ps, cooled it to 1400 K in 9 ps and then to 100 K, and relaxed it. r²SCAN at 500 eV (PAW, Γ point, dipole correction) then relaxed it for up to 12 steps, towards 0.12 eV/Å. Atoms tagged 0 stayed where the potentials put them, and those tagged 2 moved as one body. The undoped stacks' and crystalline oxides' values were calculated beforehand in the DFT code, with the same PAW files. A threshold shift is the vacuum step of a blank, which is the same stack with a layer of HfO₂, less this stack's.", "check_against_measurements": "This method missed its check: for six elements, differences between mean shifts were 0.32 V off, where 0.25 was allowed and predicting no change gives 0.44. That supports a large change's direction, and not its size. The other quantities are unchecked.", "limits": "There is no silicon channel, gate metal or fixed charge, and the layer was put at the interface by hand. The potentials have no explicit long-range electrostatics. PET-MAD's energies favour large dipoles more than r²SCAN's do, so it probably exaggerates differences between layers. The slab's free faces can set its gap. The melt's height is fixed by an assumed volume for each oxide, which the added thickness mostly repeats.", "note": "This is one small glass. Its step scatters from glass to glass by 0.6 to 1.2 V, depending on the layer, so only the mean of many is a prediction. A state's shares are as the DFT code divides it among the atoms, and another division would give other shares.", "zero_of_the_shifts": "The blank only adds HfO₂ to HfO₂, which should shift nothing, yet its vacuum step lies 0.26 ± 0.05 V from that of the stack with no layer, for an unknown cause. So the zero of these shifts is unsure by about that much, and those from the blank were mostly more negative than the measured ones. This layer's mean shift is negative from the blank and positive from the stack with no layer, so the calculation doesn't show which way it moves a threshold.", "threshold_shift_of_all_cells_V": {"mean": -0.248, "standard_error": 0.075, "cells": 127, "mean_from_the_stack_with_no_layer": 0.017}, "r2SCAN": {"vacuum_step_hafnia_less_silica_eV": 0.731, "slab_gap_eV": 3.043, "highest_filled_state_shares": {"O": 0.95, "Si": 0.0, "Hf": 0.05, "Mg": 0.0, "B": 0.0}, "lowest_empty_state_shares": {"O": 0.64, "Si": 0.25, "Hf": 0.0, "Mg": 0.09, "B": 0.01}, "threshold_shift_V": -1.479, "largest_force_left_eV_per_angstrom": 0.075, "dopants": {"B": {"effective_coordination_number": 2.45, "oxygen_bond_angstrom": 1.321, "share_of_its_oxygens_on_Si": 0.2, "share_of_its_oxygens_on_Hf": 0.4}, "Mg": {"effective_coordination_number": 3.76, "oxygen_bond_angstrom": 1.969, "share_of_its_oxygens_on_Si": 0.65, "share_of_its_oxygens_on_Hf": 0.24}}, "Si_O_Si_bridges": 42, "oxygens_on_one_Si": 11, "O_O_bonds": 0}, "structure_from_the_learned_potentials": {"cell_angstrom": [10.5, 10.5, 28.0], "elements": "O Si Si O Si Si O O O O O O O O Si Si O Si O O Si O Si O O O O O O O O O Si Si Si Si O Si O O O O O O O O O Si Si Si O O Si O Si Si Si O O Si O Si O O O O O O O O Si O O O O Hf O Hf Hf O O Hf O O Hf O O O O O O O O O Hf O O O O Hf Hf O Hf Hf Hf O O Hf O Hf O O Hf Hf Hf O Hf O Hf Hf O Hf O O O O O O O O O O O O Hf O O Hf O O Hf Hf O O O Mg Mg B O Mg Mg O O Mg O O O O Mg B O", "tags": "00111101010010011110101010000111100000111001111110000100010111100000100121211221211121122222111212121221122221222221121211111112212111122221121211111111111111111", "positions_angstrom": [[3.792, 8.636, 7.564], [7.759, 6.128, 5.831], [9.642, 1.127, 9.303], [6.749, 8.572, 12.021], [10.415, 8.752, 8.766], [3.421, 0.068, 11.611], [2.529, 9.743, 5.635], [4.295, 5.201, 9.771], [0.84, 8.974, 7.438], [9.586, 7.416, 8.752], [9.82, 1.981, 7.966], [0.315, 0.647, 5.946], [0.795, 8.571, 10.206], [5.934, 2.507, 5.54], [5.158, 8.145, 8.305], [7.344, 8.889, 13.578], [7.559, 3.114, 15.305], [3.153, 1.23, 8.968], [8.224, 10.359, 13.535], [5.305, 6.587, 7.923], [0.91, 1.232, 11.665], [7.894, 6.068, 7.442], [4.885, 5.288, 11.296], [7.062, 10.428, 5.495], [6.148, 2.916, 9.88], [6.581, 5.103, 5.383], [7.075, 1.338, 7.693], [5.059, 8.904, 5.258], [7.426, 7.683, 5.422], [5.232, 8.398, 9.88], [4.252, 9.334, 12.156], [4.057, 1.527, 11.963], [8.551, 3.348, 14.075], [0.003, 4.905, 5.97], [1.467, 10.311, 6.72], [2.9, 5.617, 5.764], [6.392, 8.9, 7.563], [5.436, 4.038, 5.848], [9.042, 4.913, 13.887], [4.607, 6.801, 11.872], [8.433, 1.664, 10.179], [0.161, 3.307, 5.817], [8.515, 2.015, 5.644], [6.456, 5.114, 11.581], [1.897, 0.029, 12.153], [0.579, 1.226, 10.09], [3.004, 2.619, 9.82], [9.724, 0.591, 13.98], [5.978, 2.07, 8.618], [7.073, 1.446, 6.074], [10.377, 5.223, 7.569], [4.625, 1.343, 8.272], [3.629, 8.592, 5.928], [8.791, 5.04, 9.716], [6.535, 8.962, 5.924], [9.963, 1.967, 6.346], [4.356, 5.309, 8.188], [1.666, 2.628, 12.036], [9.2, 5.596, 5.249], [3.191, 2.83, 11.455], [3.284, 10.488, 9.992], [5.24, 8.245, 11.491], [9.464, 10.035, 8.963], [1.372, 5.433, 5.296], [4.016, 4.548, 5.177], [2.956, 5.472, 7.389], [5.168, 4.098, 7.463], [2.117, 0.875, 7.793], [10.012, 0.852, 12.342], [3.246, 7.139, 5.356], [9.157, 5.873, 8.422], [0.24, 10.185, 14.675], [4.238, 7.424, 22.823], [5.969, 3.927, 17.234], [0.74, 10.238, 22.778], [5.98, 0.081, 18.684], [4.163, 9.134, 19.181], [0.74, 3.618, 21.288], [4.24, 8.87, 21.301], [9.482, 1.388, 17.122], [5.992, 5.033, 20.807], [2.502, 5.19, 18.679], [9.306, 6.596, 17.031], [9.589, 3.872, 17.153], [4.239, 3.617, 21.29], [0.776, 1.148, 18.916], [3.911, 2.084, 15.506], [5.992, 10.283, 20.817], [0.739, 4.984, 22.763], [7.737, 10.237, 22.778], [7.742, 4.985, 22.763], [2.49, 5.032, 20.807], [7.744, 6.433, 19.01], [7.659, 9.128, 19.148], [2.4, 10.409, 18.646], [7.737, 2.18, 22.819], [9.412, 9.071, 17.251], [7.737, 7.424, 22.822], [6.067, 1.349, 16.965], [5.989, 6.28, 22.393], [7.707, 7.83, 17.566], [4.238, 2.178, 22.821], [0.74, 8.872, 21.304], [0.675, 2.584, 17.503], [7.777, 2.645, 17.284], [2.49, 2.503, 21.006], [9.49, 7.757, 21.012], [7.739, 8.871, 21.302], [9.488, 10.284, 20.822], [6.004, 5.278, 18.723], [5.989, 7.757, 21.01], [2.489, 10.284, 20.819], [9.489, 6.278, 22.393], [9.488, 1.036, 22.402], [2.489, 6.279, 22.393], [0.738, 9.11, 19.121], [9.46, 5.228, 18.644], [0.739, 2.18, 22.818], [9.458, 0.017, 18.656], [5.989, 1.032, 22.4], [2.049, 1.108, 16.659], [0.645, 7.73, 17.35], [5.962, 6.717, 17.184], [4.117, 1.128, 18.6], [0.717, 3.833, 19.158], [7.764, 3.88, 19.068], [7.706, 1.149, 18.868], [9.488, 2.505, 21.008], [4.243, 10.236, 22.775], [2.477, 3.687, 17.269], [4.24, 4.983, 22.764], [5.848, 9.226, 17.193], [0.706, 6.31, 18.807], [4.27, 6.396, 19.1], [4.215, 7.763, 17.651], [9.49, 5.032, 20.806], [5.988, 2.504, 21.007], [7.738, 3.619, 21.289], [2.49, 7.758, 21.011], [4.256, 3.892, 19.158], [4.375, 2.739, 17.364], [2.489, 1.034, 22.401], [2.454, 9.021, 17.156], [0.739, 7.424, 22.822], [8.225, 7.559, 13.843], [7.677, 5.911, 12.88], [1.811, 9.258, 15.145], [3.05, 1.043, 15.668], [3.389, 10.385, 15.031], [7.741, 3.742, 10.684], [8.053, 1.168, 11.963], [0.198, 7.327, 12.332], [7.926, 2.964, 12.599], [9.986, 6.726, 14.342], [0.837, 7.582, 15.376], [6.141, 9.173, 14.52], [2.651, 6.545, 17.184], [9.69, 2.16, 14.399], [5.363, 0.019, 15.58], [0.483, 7.927, 11.293], [3.89, 4.177, 11.978]]}, "structure_after_r2SCAN": {"cell_angstrom": [10.5, 10.5, 28.0], "elements": "O Si Si O Si Si O O O O O O O O Si Si O Si O O Si O Si O O O O O O O O O Si Si Si Si O Si O O O O O O O O O Si Si Si O O Si O Si Si Si O O Si O Si O O O O O O O O Si O O O O Hf O Hf Hf O O Hf O O Hf O O O O O O O O O Hf O O O O Hf Hf O Hf Hf Hf O O Hf O Hf O O Hf Hf Hf O Hf O Hf Hf O Hf O O O O O O O O O O O O Hf O O Hf O O Hf Hf O O O Mg Mg B O Mg Mg O O Mg O O O O Mg B O", "tags": "00111101010010011110101010000111100000111001111110000100010111100000100121211221211121122222111212121221122221222221121211111112212111122221121211111111111111111", "positions_angstrom": [[3.792, 8.636, 7.564], [7.759, 6.128, 5.831], [9.613, 1.142, 9.32], [6.579, 8.754, 12.005], [10.427, 8.745, 8.776], [3.276, 0.034, 11.624], [2.529, 9.743, 5.635], [4.246, 5.203, 9.764], [0.84, 8.974, 7.438], [9.576, 7.424, 8.719], [9.82, 1.981, 7.966], [0.315, 0.647, 5.946], [0.799, 8.498, 10.209], [5.934, 2.507, 5.54], [5.158, 8.145, 8.305], [7.182, 8.877, 13.578], [7.023, 2.889, 15.286], [3.148, 1.219, 8.984], [8.088, 10.307, 13.486], [5.305, 6.587, 7.923], [0.799, 1.297, 11.74], [7.894, 6.068, 7.442], [4.829, 5.264, 11.286], [7.062, 10.428, 5.495], [6.128, 2.943, 9.877], [6.581, 5.103, 5.383], [7.075, 1.338, 7.693], [5.059, 8.904, 5.258], [7.426, 7.683, 5.422], [5.166, 8.398, 9.876], [4.036, 9.249, 12.149], [3.972, 1.465, 11.989], [8.155, 3.199, 14.204], [0.003, 4.905, 5.97], [1.467, 10.311, 6.72], [2.9, 5.617, 5.764], [6.392, 8.9, 7.563], [5.436, 4.038, 5.848], [8.634, 4.78, 14.064], [4.584, 6.778, 11.879], [8.355, 1.625, 10.16], [0.161, 3.307, 5.817], [8.515, 2.015, 5.644], [6.388, 5.08, 11.588], [1.75, 0.041, 12.137], [0.502, 1.303, 10.154], [2.991, 2.595, 9.848], [9.514, 0.592, 14.024], [5.986, 2.053, 8.645], [7.073, 1.446, 6.074], [10.377, 5.223, 7.569], [4.625, 1.343, 8.272], [3.629, 8.592, 5.928], [8.78, 5.02, 9.696], [6.535, 8.962, 5.924], [9.963, 1.967, 6.346], [4.356, 5.309, 8.188], [1.623, 2.66, 12.08], [9.2, 5.596, 5.249], [3.144, 2.798, 11.495], [3.227, 10.466, 9.992], [5.125, 8.261, 11.49], [9.503, 10.041, 8.98], [1.372, 5.433, 5.296], [4.016, 4.548, 5.177], [2.956, 5.472, 7.389], [5.168, 4.098, 7.463], [2.117, 0.875, 7.793], [9.888, 1.016, 12.431], [3.246, 7.139, 5.356], [9.157, 5.873, 8.422], [0.038, 10.147, 14.64], [3.49, 7.104, 22.886], [5.239, 3.612, 17.258], [-0.007, 9.918, 22.841], [5.258, -0.224, 18.754], [3.468, 8.835, 19.254], [-0.008, 3.298, 21.351], [3.493, 8.55, 21.364], [8.757, 1.084, 17.157], [5.244, 4.713, 20.869], [1.761, 4.881, 18.753], [8.608, 6.32, 17.16], [8.866, 3.581, 17.227], [3.491, 3.297, 21.353], [0.054, 0.843, 18.947], [3.148, 1.937, 15.491], [5.244, 9.963, 20.879], [-0.009, 4.664, 22.826], [6.99, 9.917, 22.84], [6.994, 4.665, 22.826], [1.742, 4.712, 20.87], [6.997, 6.116, 19.085], [6.932, 8.831, 19.212], [1.708, 10.13, 18.732], [6.989, 1.86, 22.882], [8.676, 8.795, 17.298], [6.989, 7.104, 22.884], [5.341, 1.05, 16.993], [5.241, 5.96, 22.456], [6.983, 7.525, 17.658], [3.49, 1.858, 22.884], [-0.008, 8.552, 21.366], [-0.042, 2.29, 17.546], [7.058, 2.353, 17.326], [1.743, 2.183, 21.069], [8.742, 7.437, 21.074], [6.992, 8.551, 21.365], [8.741, 9.964, 20.884], [5.273, 4.948, 18.779], [5.241, 7.437, 21.073], [1.741, 9.964, 20.882], [8.741, 5.958, 22.456], [8.74, 0.716, 22.465], [1.741, 5.959, 22.456], [0.006, 8.806, 19.164], [8.733, 4.925, 18.728], [-0.008, 1.86, 22.88], [8.732, -0.278, 18.712], [5.241, 0.712, 22.463], [1.484, 0.814, 16.768], [-0.085, 7.442, 17.464], [5.236, 6.399, 17.244], [3.43, 0.839, 18.703], [-0.026, 3.516, 19.214], [7.019, 3.564, 19.111], [6.977, 0.859, 18.903], [8.741, 2.185, 21.07], [3.496, 9.916, 22.838], [1.731, 3.405, 17.334], [3.493, 4.663, 22.826], [5.148, 8.902, 17.249], [-0.02, 6.008, 18.908], [3.542, 6.079, 19.181], [3.494, 7.443, 17.758], [8.742, 4.712, 20.868], [5.24, 2.184, 21.07], [6.99, 3.299, 21.351], [1.742, 7.438, 21.074], [3.524, 3.578, 19.194], [3.631, 2.428, 17.409], [1.742, 0.714, 22.464], [1.784, 8.729, 17.275], [-0.008, 7.104, 22.885], [7.974, 7.473, 13.724], [7.199, 5.756, 13.208], [1.324, 9.004, 15.35], [2.468, 0.795, 15.736], [2.928, 10.114, 15.191], [7.718, 3.767, 10.752], [7.885, 1.1, 11.93], [0.126, 7.247, 12.308], [7.715, 2.857, 12.642], [9.684, 6.557, 14.204], [0.237, 7.412, 15.478], [6.017, 9.095, 14.586], [1.908, 6.251, 17.277], [9.36, 2.101, 14.6], [4.863, -0.371, 15.666], [0.445, 7.85, 11.283], [3.857, 4.15, 11.979]]}, "run_times": ["melt and quench of 2 cells with the learned potential PET-MAD, 64 runs (161 atoms): 2,740 to 5,607 s each on 4 vCPUs (AMD EPYC, Intel Xeon).", "r²SCAN relaxation, 128 runs (161 atoms): 110 to 922 s each on 16 vCPUs (AMD EPYC, Intel Xeon).", "HSE06 single point, 4 runs (161 atoms): 529 to 701 s each on 16 vCPUs (AMD EPYC, Intel Xeon)."]}